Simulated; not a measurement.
{"formula": "Mn3RhSe6", "space_group": "R3", "property": "relaxed structure and formation energy", "method": {"name": "r²SCAN", "program": "dft", "known_error": "On magnetic metals in our tests, it missed measured formation enthalpies by 0.08 eV per atom and volumes by 2% on average. Its competing phases and elements may have used one too. Put on one zero, their energies agreed within 0.13 meV per atom in nine of ten, but about one magnetic run in fifty ended in another state."}, "notes": ["A learned potential took the relaxation's first steps, and DFT finished it. No distortion of lower symmetry was looked for, except any that an order of spins or orbitals brings, so the crystal may be unstable against one.", "The hull is built from a list of measured and predicted phases of these elements, in the same method. Most of those were relaxed by a learned potential and then loosely by DFT, which in a few left the potential's cell as it was.", "In our tests the cohesive energies of 22 transition metals missed by 0.4 eV per atom on average, and a compound carries its elements' errors in proportion.", "The states at the Fermi level are averaged over about 0.1 eV.", "A label such as Mn1 counts that element's sites, in the structure's order.", "Our list of phases has no other structure of this formula, so none was compared.", "Without a U, r²SCAN can turn an insulating sulfide or selenide with moments into a metal, as r²SCAN did GaV₄S₈ in our tests, though most such metals had no gap in HSE06 either.", "r²SCAN can give a metal moments that are too large, or that the real one lacks, and can choose the wrong order."], "caution": "Some of these results are doubtful; see the notes after them.", "values": {"formation_energy_eV_per_atom": -0.667, "energy_above_hull_meV_per_atom": 69, "cohesive_energy_eV_per_atom": 3.7, "band_gap_eV": 0.0, "states_at_fermi_level_per_eV_per_atom": 0.26, "unenhanced_sommerfeld_coefficient_mJ_per_K2_per_mol_of_atoms": 0.62, "density_g_per_cm3": 5.99, "volume_Å3_per_atom": 20.54, "magnetic_order": "ferromagnetic", "kind_of_order_is_decided_in_this_method": true, "net_moment_μB_per_formula_unit": 12.0, "dimensions_of_bonding": 3, "is_polar": true, "nearest_neighbours_Å": {"Rh–Se": 2.5, "Mn–Se": 2.54}, "neighbours": {"Mn1": "6 Se (3 at 2.54 and 3 at 2.56 Å) [MnSe₆ octahedron, angles 84 to 98°]", "Mn2": "6 Se (3 at 2.57 and 3 at 2.65 Å) [MnSe₆ octahedron, angles 83 to 100°]", "Mn3": "6 Se (3 at 2.56 and 3 at 2.60 Å) [MnSe₆ octahedron, angles 82 to 100°]", "Rh": "6 Se (3 at 2.50 and 3 at 2.52 Å) [RhSe₆ octahedron, angles 85 to 97°]", "Se1": "1 Rh at 2.52 Å and 3 Mn (1 at 2.54, 1 at 2.57 and 1 at 2.60 Å)", "Se2": "1 Rh at 2.50 Å and 3 Mn (2 at 2.56 and 1 at 2.65 Å)"}, "shortest_distances_of_other_pairs_Å": {"Mn–Rh": 3.26, "Mn–Mn": 3.27}, "lowest_mixture_of_other_formulas": [{"formula": "MnSe", "space_group": "F-43m", "share_of_atoms": 0.533, "formation_energy_eV_per_atom": -0.94, "structure_is_from": "the Materials Project"}, {"formula": "Rh3Se8", "space_group": "R-3", "share_of_atoms": 0.367, "formation_energy_eV_per_atom": -0.457, "structure_is_from": "the Materials Project"}, {"formula": "MnSe2", "space_group": "P-3m1", "share_of_atoms": 0.1, "formation_energy_eV_per_atom": -0.675, "structure_is_by_analogy": true}], "energy_above_that_mixture_meV_per_atom": 69}, "structure": {"cell": {"a": 6.446, "c": 17.123}, "sites": [["Mn", "3a", 0, 0, 0], ["Mn", "3a", 0, 0, 0.191], ["Mn", "3a", 0, 0, 0.4947], ["Rh", "3a", 0, 0, 0.6854], ["Se", "9b", 0.0074, 0.698, 0.5933], ["Se", "9b", 0.0236, 0.3475, 0.7579]], "relaxed_in": "r²SCAN", "before_relaxation": {"source": "a calculated one from the Alexandria database", "space_group": "R3", "cell": {"a": 6.406, "c": 16.903}, "sites": [["Mn", "3a", 0, 0, 0], ["Mn", "3a", 0, 0, 0.1853], ["Mn", "3a", 0, 0, 0.4988], ["Rh", "3a", 0, 0, 0.6839], ["Se", "9b", 0.0034, 0.6864, 0.5908], ["Se", "9b", 0.0178, 0.3501, 0.7576]]}}, "notes_on_the_results": {"notes": ["Through its 6 Se, Mn1 shares a face with 1 Mn, edges with 3 Rh, and corners with 9 Mn (Mn–Se–Mn 121 to 135°). Through its 6 Se, Mn2 shares a face with 1 Mn, edges with 3 Mn, and corners with 3 Mn (Mn–Se–Mn 121°) and 6 Rh. Through its 6 Se, Mn3 shares a face with 1 Rh, edges with 3 Mn, and corners with 6 Mn (Mn–Se–Mn 130 to 135°) and 3 Rh. Through its 6 Se, Rh shares a face with 1 Mn, edges with 3 Mn, and corners with 9 Mn.", "The formation energy is relative to antiferromagnetic δ-Mn (lower in r²SCAN than its usual form), fcc Rh and trigonal Se.", "The MnSe in the mixture lies 40 meV per atom below its usual form, which is in space group Fm-3m (COD 1541251).", "The MnSe₂ in the mixture lies 46 meV per atom below a measured form, which is in space group Pa-3 (COD 1010097).", "The Mn ions lie on a symmetry axis and, by a rough count from the net moment, may have their d level partly filled, and no run started from a Jahn–Teller distortion that alternates from ion to ion. So r²SCAN could have missed a gap that needs such a distortion, or an order of the orbitals or charges.", "It has no gap, as the valence and conduction bands overlap, by at least 0.21 eV."]}, "run_times": {"relaxation_and_ground_state": ["The learned potential PET-OMat, first guess at the structure, which DFT may not use (10 atoms): 8 s on 4 vCPUs (Intel Xeon).", "r²SCAN single point (10 atoms, 4×4×4 k-mesh, spin-polarised): 17 s on 4 vCPUs (AMD EPYC).", "r²SCAN single point, 18 runs (spin-polarised): from 10 s (10 atoms, 6×6×6 k-mesh, light settings) to 58 s (20 atoms, 108 k-points, light settings) on 16 vCPUs, summing to 8.7 min.", "r²SCAN relaxation, 2 runs (spin-polarised): 31 s (10 atoms, 6×6×6 k-mesh, 6 steps) and 33 s (20 atoms, 108 k-points, 5 steps) on 16 vCPUs (AMD EPYC).", "r²SCAN single point with band energies, 4 runs (10 atoms, 448 k-points, spin-polarised): from 23 s (bands at 18 k-points) to 46 s (bands at 172 k-points) on 16 vCPUs (AMD EPYC), summing to 2.3 min.", "Together these used 3.2 vCPU-hours."]}}